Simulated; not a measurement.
{"series": "Capture at the (0/-1) level of O_P in zinc-blende GaP, alone and with a neighbouring defect", "what_changes": "the neighbour", "about": "These values are gathered from the members' own records, and the series may have further members that aren't given here. A pair of members is compared in the methods that have both. The methods disagree on it if two put it in opposite orders, each by more than any stated margin, and it's otherwise too close to tell if one is within that margin. Signs are counted likewise. A percentage is null where the mean size is within the margin. Agreement between methods doesn't show that they're right.", "quantities": [{"quantity": "the level above the valence band, in eV", "methods_and_checks": ["DFT, in supercells of 120 to 224 sites, with the screened hybrid HSE06, r²SCAN with 1/ε∞ of exact exchange (DD-r²SCAN), the middle-range hybrid HISS and plain r²SCAN. Each has its own band edges and its own curves, along the line between the two charges' minima. A small v is a vacancy. HSE06's levels passed their lab check, missing 55 measured ones, mostly in Si, Ge and GaN, by 0.13 eV on average (10% of the gap), while HISS's and r²SCAN's failed it. HSE06's differences within a host missed by 0.14 eV, nearly their own mean size, its only three in oxides were about 0.4 eV too shallow, and no gate oxide or silicon nitride was checked."], "members": [{"member": "O_P", "note": "Its own record has further notes.", "HSE06": 1.48, "DD-r²SCAN": 1.52, "HISS": 1.79, "r²SCAN": 1.21}, {"member": "O_P–Zn_Ga", "note": "-1 is never the stable charge. Its own record has further notes.", "HSE06": 2.01, "DD-r²SCAN": 1.97, "HISS": 2.27, "r²SCAN": 1.66}], "agreement": {"margin": 0.03, "all methods": {"on_each_member's_sign": {"agree": 2, "disagree": 0}, "on_each_pair's_order": {"agree": 1, "disagree": 0}}, "DD-r²SCAN against HSE06": {"on_each_member's_sign": {"agree": 2, "disagree": 0}, "on_each_pair's_order": {"agree": 1, "disagree": 0}, "mean_difference": 0.0, "mean_absolute_difference_as_percent_of_the_mean_size": 2.3, "mean_absolute_difference_in_changes_between_members_as_percent_of_their_mean_size": 15.1}, "HISS against HSE06": {"on_each_member's_sign": {"agree": 2, "disagree": 0}, "on_each_pair's_order": {"agree": 1, "disagree": 0}, "mean_difference": 0.285, "mean_absolute_difference_as_percent_of_the_mean_size": 16.3, "mean_absolute_difference_in_changes_between_members_as_percent_of_their_mean_size": 9.4}, "r²SCAN against HSE06": {"on_each_member's_sign": {"agree": 2, "disagree": 0}, "on_each_pair's_order": {"agree": 1, "disagree": 0}, "mean_difference": -0.31, "mean_absolute_difference_as_percent_of_the_mean_size": 17.8, "mean_absolute_difference_in_changes_between_members_as_percent_of_their_mean_size": 15.1}}}, {"quantity": "the mean of the two charges' relaxation energies, in eV", "methods_and_checks": ["DFT, in supercells of 120 to 224 sites, with the screened hybrid HSE06, r²SCAN with 1/ε∞ of exact exchange (DD-r²SCAN), the middle-range hybrid HISS and plain r²SCAN. Each has its own band edges and its own curves, along the line between the two charges' minima. A small v is a vacancy. These missed their lab check: 20 in HSE06, mostly in GaN, were too large by 0.17 eV on average (53% of their mean), as an offset and not a factor, though changes within a host were good to 28%."], "members": [{"member": "O_P", "note": "Its own record has further notes.", "HSE06": 0.75, "DD-r²SCAN": 0.77, "HISS": 0.91, "r²SCAN": 0.67}, {"member": "O_P–Zn_Ga", "note": "-1 is never the stable charge. Its own record has further notes. HISS's rests on an extended curve.", "HSE06": 0.42, "DD-r²SCAN": 0.46, "HISS": 0.53, "r²SCAN": 0.38}], "agreement": {"margin": 0.03, "all methods": {"on_each_member's_sign": {"agree": 2, "disagree": 0}, "on_each_pair's_order": {"agree": 1, "disagree": 0}}, "DD-r²SCAN against HSE06": {"on_each_member's_sign": {"agree": 2, "disagree": 0}, "on_each_pair's_order": {"agree": 1, "disagree": 0}, "mean_difference": 0.03, "mean_absolute_difference_as_percent_of_the_mean_size": 5.1, "mean_absolute_difference_in_changes_between_members_as_percent_of_their_mean_size": 6.1}, "HISS against HSE06": {"on_each_member's_sign": {"agree": 2, "disagree": 0}, "on_each_pair's_order": {"agree": 1, "disagree": 0}, "mean_difference": 0.135, "mean_absolute_difference_as_percent_of_the_mean_size": 23.1, "mean_absolute_difference_in_changes_between_members_as_percent_of_their_mean_size": 15.2}, "r²SCAN against HSE06": {"on_each_member's_sign": {"agree": 2, "disagree": 0}, "on_each_pair's_order": {"agree": 1, "disagree": 0}, "mean_difference": -0.06, "mean_absolute_difference_as_percent_of_the_mean_size": 10.3, "mean_absolute_difference_in_changes_between_members_as_percent_of_their_mean_size": 12.1}}}]}